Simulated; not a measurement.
{"formula": "SiC", "space_group": "P6_3mc", "property": "core-level shift in X-ray photoemission", "of": {"line": "Si 2p", "reference": "silicon, in space group 227"}, "method": {"name": "r²SCAN without spin–orbit coupling, with a core electron taken out of one atom in a supercell of 72 atoms, and the valence electrons relaxed (ΔSCF). Our own script subtracts the reference crystal's result", "program": "VASP 6.6.1, with our DFT code and pydefect 0.10.1 for a charged supercell's images", "known_error": "In our tests on 31 lines of mostly covalent crystals with a gap and no oxygen or halogen, it missed the measured shifts by 0.3 eV on average, usually too high, and by about 0.9 in diamond, AlN and ZnS, while in ionic oxides most shifts were about 1 eV too high."}, "notes": ["The hole leaves the supercell charged. The screening part includes a correction of +0.34 eV for its periodic images, with the electrons' permittivity of 6.5 to 6.8 that our DFT code gives in r²SCAN.", "Counted from the valence band's top, as the known error's measurements of such crystals are too, a shift tells as much of that top as of the atom's charge. Counted from the Fermi level, as most spectra are, the line would lie higher by up to that top's real distance from the conduction band. The top is r²SCAN's, whose error differs between kinds of state, so a small shift between two crystals with unlike tops may be the functional's.", "The reference is counted from its valence band's top, so the shift is higher than it would be from its Fermi level, by up to its gap. The reference's hole is corrected for its periodic images, and that is subtracted with it.", "The sites of Si are numbered as the structure lists them, and a value without a site is the mean over its atoms.", "A positive shift is a higher binding energy than the reference's. The initial-state part is from the level's depth in the ground state, and the screening part is positive where the hole is screened less well than in the reference. Satellites, vibrations and surfaces are left out.", "The level's depth is from the crystal's own cell, and the screening part from two runs of the supercell with the same settings, with the hole and without. There the hole's atom is a species of its own, and the others may have softer PAW files.", "The reference was calculated at its measured structure.", "The remaining notes are on the crystal's structure and ground state.", "A crystal with this formula and space group has been made, but this one began from another, predicted structure, and needn't have the same arrangement of atoms.", "The gap in r²SCAN is typically 20 to 30% too narrow, by our tests."], "caution": "The crystal's structure or ground state is in some doubt; see the notes after the results.", "values": {"binding_energy_from_the_valence_band_top_eV": 99.14, "binding_energy_shift_eV": 0.35, "initial_state_part_eV": -0.47, "screening_part_eV": 0.82, "binding_energy_from_the_valence_band_top_by_site_eV": {"Si1": 99.12, "Si2": 99.16}, "binding_energy_shift_by_site_eV": {"Si1": 0.33, "Si2": 0.37}, "initial_state_part_by_site_eV": {"Si1": -0.49, "Si2": -0.45}, "screening_part_by_site_eV": {"Si1": 0.82, "Si2": 0.82}, "counted_from": "the valence band's top", "reference_counted_from": "the valence band's top"}, "structure": {"cell": {"a": 3.078, "c": 10.076}, "sites": [["Si", "2a", 0, 0, 0], ["Si", "2b", "1/3", "2/3", 0.2501], ["C", "2a", 0, 0, 0.1874], ["C", "2b", "1/3", "2/3", 0.4381]], "relaxed_in": "r²SCAN", "starting_structure": "a calculated one from the Alexandria database"}, "ground_state": {"method": "r²SCAN", "program": "our DFT code", "energy_above_hull_meV_per_atom": 0, "magnetic_order": "none"}, "notes_on_the_results": {"notes": ["The remaining notes are on the crystal's structure and ground state.", "Another structure of this formula is level with the crystal within the error of its estimate. The estimate rests on a stored DFT result in VASP's r²SCAN, shifted by a fit to the scale of our DFT code's r²SCAN. Only the shift depends on a structure that a learned potential relaxed."]}, "run_times": {"this_property": ["Our DFT code, r²SCAN DFPT permittivity and Born charges with their ground state, 2 runs: 3 s (2 atoms, 9×9×9 k-mesh, 9×9×9 k-mesh for the density and further k-points of its own for the field's response) and 8 s (8 atoms, 300 k-points, 300-point k-mesh for the density and further k-points of its own for the field's response) on 4 vCPUs (AMD EPYC).", "pydefect, image-charge correction, 2 runs: 2 s each on 4 vCPUs (AMD EPYC).", "Its runs, timed or not, include those on its reference."]}}